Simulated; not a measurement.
{"formula": "BaIrGa3", "space_group": "Imma", "property": "optical response and colour of a metal", "method": {"name": "r²SCAN", "program": "dft", "known_error": "In our tests on 21 metals, its reflectance near 633 nm missed the measured one by 4 percentage points in the median, but by 19 to 28 in copper, TiN and AuAl₂, and in an earlier test by 38 in VN."}, "notes": ["The spectrum is that of independent particles, without local fields or spin–orbit coupling. The free electrons' damping isn't calculated, but taken as 0.1 eV. The transitions between bands are smeared by 0.1 eV, and their lifetimes, which would smooth peaks and dips, are left out.", "A reflectance is a flat surface's at normal incidence, and the colour is that of its mirror reflection in daylight. They and ε are means over polarisations. The film is free-standing and has that mean ε, and the sunlight is AM1.5G. The sphere is far smaller than the wavelength, and a value for a range is a mean over photon energy.", "The lowest plasmon is taken as the first energy at which ε₁ rises through zero with an ε₂ under 2, or under 5 if that zero is sharp. The strongest peak of energy loss can lie far higher. Over 8 eV ε₁ often grazes zero, so the plasmon can be many eV wide, and another zero could have counted. Its energy hasn't been tested against measurement."], "values": {"unscreened_plasma_energy_of_free_electrons_eV": 1.88, "least_unscreened_plasma_energy_over_polarisations_eV": 1.82, "polarisation_of_plasmon_and_onset": "none, as they are those of the mean ε", "lowest_plasmon_eV": 12.4, "interband_onset_eV": null, "reflectance_percent": {"450 nm": 54, "550 nm": 50, "633 nm": 50, "650 nm": 50}, "permittivity_at_633_nm": {"ε1": 8.4, "ε2": 21}, "interband_ε2": {"0.5 eV": 19, "0.75 eV": 18, "1 eV": 22, "1.25 eV": 20, "1.5 eV": 23, "2 eV": 21, "3 eV": 14, "5 eV": 6.9}, "colour_CIELAB": {"L*": 76, "a*": 1, "b*": -3, "C*": 3}, "sunlight_absorbed_by_an_opaque_piece_percent": 49, "daylight_through_a_10_nm_film_percent": 21, "width_of_hyperbolic_range_eV": 0.0, "absorption_of_a_small_sphere_in_water_um2_per_um3": {"400 to 700 nm": 13, "700 to 1350 nm": 3.7}, "mean_interband_ε2_from_800_to_2500_nm": 20}, "structure": {"cell": {"a": 6.267, "b": 9.711, "c": 7.294}, "sites": [["Ba", "4e", 0, 0.25, 0.4039], ["Ir", "4a", 0, 0, 0], ["Ga", "4e", 0, 0.25, 0.9189], ["Ga", "8g", 0.25, 0.5528, 0.25]], "relaxed_in": "r²SCAN", "starting_structure": "a calculated one from the Open Quantum Materials Database"}, "ground_state": {"method": "r²SCAN", "program": "dft", "energy_above_hull_meV_per_atom": 0, "magnetic_order": "none"}, "notes_on_the_results": {"notes": ["The free electrons' plasma energy is 1.88 eV (1.8 along a, 1.9 along b and 1.9 along c). The mean ε₁ first rises through zero at 0.29 eV, but with an ε₂ of 35 that is too damped to count as a plasmon. The lowest zero that is sharp, or has little loss, is the plasmon at 12.40 eV.", "Up to 8 eV, the mean ε₂ of the transitions between bands has a local peak of 24 at 1.6 eV. It is already over 1 at 0.3 eV, the lowest energy that is looked at, so no onset is given. A clear window, in which it stays under 1 just above the plasmon, is looked for only where the plasmon lies under 5 eV.", "At 633 nm, by axis, ε is 12 + 15i along a, 12 + 25i along b and 0.64 + 21i along c. Depending on the polarisation, it reflects 44% along a, 52% along b and 54% along c, a contrast of 10 points.", "The absorption of a small sphere of it in water has no strong, clear peak between 0.5 and 5 eV, but rises to 73 μm² per μm³ by 5 eV. The sphere's plasmon needs ε₁ near −3.5 and a small ε₂.", "From 2.48 eV to 4.37 eV, ε₁ is negative for one polarisation and positive for another, and that is the widest of several such stretches. But to count as hyperbolic it has to be larger in size than ε₂ in both, and no such range is 0.05 eV wide. Within that stretch it comes nearest at 3.56 eV, where ε is 4.3 + 11i along a, −3.6 + 9.3i along b and −0.44 + 12i along c."]}, "run_times": {"this_property": ["r²SCAN single point with independent-particle optics (10 atoms, 288 k-points, 83 empty bands, k·p interpolation between the k-points): 34 min on 4 vCPUs (AMD EPYC)."]}}